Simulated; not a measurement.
{"material": "amorphous Ho₀.₇Mg₀.₃O₁.₃₅ on Si₃Ge", "family": "amorphous insulators on silicon, germanium and other cubic channels", "design": {"channel": "Si3Ge", "host": "Ho", "guest": "Mg", "share": 0.3, "nitrogen": 0}, "what": "one periodic stack of amorphous Ho₀.₇Mg₀.₃O₁.₃₅ and Si₃Ge(001), with two interfaces", "formula": "Ho36Mg15Ge24O85Si64", "method": "A stack is periodic, with two abrupt interfaces on Si₃Ge(001), and has no native oxide, interlayer, hydrogen or fixed charge. The insulator has just enough extra anions to take the electrons of the faces' cut bonds. The channel is an unstrained, ordered cell of eight atoms, and not a random alloy. The insulator was melted and quenched between the faces by the learned potential PET-MAD, with every mass set to 25 u, under restraints that keep the channel whole, its back bonds free of anions, the anions apart and the film unpolarised. Then r²SCAN relaxed it for up to about eight steps at one k-point, with the channel's inner planes held, and lined up the two sides by the potentials at their atoms. The insulator's edges are medians over 6 cells of the glass alone, which PET-MAD quenched and r²SCAN relaxed. They are from PBE0 with 1/ε∞ of exact exchange, in one snapshot of PET-MAD's zero-point and 300 K vibrations. The channel's edges are HSE06's at r²SCAN's lattice, with the valence edge raised as spin–orbit coupling raises r²SCAN's. The code is our DFT code, but for the channel's lattice and spin–orbit shift and the glass's ε∞, which are VASP's.", "check_against_measurements": {"summary": "This method failed its check, against internal photoemission from one group on 12 channels and photoemission from seven groups on silicon. Between channels, a change in the insulator's conduction edge over the channel's valence edge was 0.68 eV off (root mean square), where 0.5 was allowed and predicting no change gives 0.70. A change of insulator was 0.69 eV off for electrons, against 0.64, and 0.87 for holes, against 0.92. Without silica, both were about twice as far off as predicting no change. Against internal photoemission, the conduction edges of insulators other than silica lay 0.5 eV too low on silicon, on average, and 0.5 eV too high on germanium. Barriers for holes were 0.7 eV too high on average, and Al₂O₃'s and HfO₂'s on silicon 0.9 to 2.3 eV too high. Nine of the alloy channels weren't compared, SiGe among them. The channel's gap, which the barrier for electrons subtracts, is unchecked, as are the density, the permittivity and the bonds.", "properties": {}}, "known_limit": "Where our DFT code holds a lanthanide's 4f shell in the core, it uses pslibrary's PAW files with an added f projector. That projector was set by agreement with VASP, so a repeat in VASP isn't wholly independent.", "caveats": ["The potential feels no long-range field, and it sets where the ions near the interface end up, and so the interface's dipole. Melting eight pairs again in r²SCAN moved their mean barriers by up to 0.7 eV, and the standard errors leave that out.", "A stack has a gap if r²SCAN gives it over 0.3 eV at its one k-point. The others are averaged in, and the mean is unsound if they are the majority.", "The learned potential treated Ho as Y. DFT has Ho with its 4f shell in the core, so the edges leave out any 4f levels.", "By our own rule, a cell is partly crystallised if its cations' strongest Bragg peak is over half a perfect crystal's. Glassy ones have 0.15 to 0.4 of it, and some lie between.", "The hybrid's gaps of these glasses can miss those of real films by about 2 eV either way. Silica's is 9.9 eV against a measured 8.9 (Afanas'ev and Stesmans, 2000)."], "this_stack": {"electron_barrier_ev": 1.701, "hole_barrier_ev": 2.925, "r2scan_gap_at_one_k_point_ev": 1.188}, "mean_of_all_stacks": {"electron_barrier_ev": 1.825, "hole_barrier_ev": 2.802, "percent_with_a_gap": 90.0}, "partly_crystallised": false, "strongest_bragg_peak_of_the_cations": 0.276, "mean_atom_of_the_channel_faces": {"bonds_to_insulator_anions": 2.062, "bonds_to_insulator_cations": 0.125, "bonds_along_the_face": 0.0, "share_with_under_four_bonds": 0.0}, "largest_force_left_ev_angstrom": 0.322, "quench_ps": 13.8, "structure_from_learned_potential": {"lattice_angstrom": [[10.99, 0.0, 0.0], [0.0, 10.99, 0.0], [0.0, 0.0, 31.86]], "sites_fractional": [["Si", 0.0226, 0.0276, 0.4318], ["Si", 0.2373, 0.2381, 0.4277], ["Si", 0.0166, 0.532, 0.431], ["Si", 0.2271, 0.7313, 0.4442], ["Si", 0.5169, 0.0322, 0.4374], ["Si", 0.7399, 0.2195, 0.4281], ["Si", 0.5325, 0.5302, 0.4336], ["Si", 0.7386, 0.7434, 0.4289], ["Ge", 0.1233, 0.3836, 0.3892], ["Si", 0.3826, 0.13, 0.3892], ["Ge", 0.1296, 0.8712, 0.3946], ["Si", 0.3749, 0.6339, 0.3958], ["Ge", 0.6274, 0.3755, 0.3902], ["Si", 0.88, 0.1202, 0.3857], ["Ge", 0.6115, 0.8782, 0.3918], ["Si", 0.8814, 0.6382, 0.3867], ["Si", 0.0004, 0.2535, 0.3448], ["Ge", 0.2541, 0.9993, 0.3471], ["Si", 0.0063, 0.7576, 0.3451], ["Ge", 0.2572, 0.5064, 0.3469], ["Si", 0.5017, 0.2533, 0.3451], ["Ge", 0.7469, 0.9957, 0.3453], ["Si", 0.494, 0.7503, 0.347], ["Ge", 0.7559, 0.5031, 0.3454], ["Si", 0.1236, 0.1264, 0.3018], ["Si", 0.3764, 0.3736, 0.3018], ["Si", 0.1236, 0.6264, 0.3018], ["Si", 0.3764, 0.8736, 0.3018], ["Si", 0.6236, 0.1264, 0.3018], ["Si", 0.8764, 0.3736, 0.3018], ["Si", 0.6236, 0.6264, 0.3018], ["Si", 0.8764, 0.8736, 0.3018], ["Si", 0.9986, 0.0014, 0.2597], ["Si", 0.2514, 0.2486, 0.2597], ["Si", 0.9986, 0.5014, 0.2597], ["Si", 0.2514, 0.7486, 0.2597], ["Si", 0.4986, 0.0014, 0.2597], ["Si", 0.7514, 0.2486, 0.2597], ["Si", 0.4986, 0.5014, 0.2597], ["Si", 0.7514, 0.7486, 0.2597], ["Ge", 0.1236, 0.3736, 0.2165], ["Si", 0.3764, 0.1264, 0.2165], ["Ge", 0.1236, 0.8736, 0.2165], ["Si", 0.3764, 0.6264, 0.2165], ["Ge", 0.6236, 0.3736, 0.2165], ["Si", 0.8764, 0.1264, 0.2165], ["Ge", 0.6236, 0.8736, 0.2165], ["Si", 0.8764, 0.6264, 0.2165], ["Si", 0.9986, 0.2486, 0.1725], ["Ge", 0.2514, 0.0014, 0.1725], ["Si", 0.9986, 0.7486, 0.1725], ["Ge", 0.2514, 0.5014, 0.1725], ["Si", 0.4986, 0.2486, 0.1725], ["Ge", 0.7514, 0.0014, 0.1725], ["Si", 0.4986, 0.7486, 0.1725], ["Ge", 0.7514, 0.5014, 0.1725], ["Si", 0.1236, 0.1264, 0.1294], ["Si", 0.3764, 0.3736, 0.1294], ["Si", 0.1236, 0.6264, 0.1294], ["Si", 0.3764, 0.8736, 0.1294], ["Si", 0.6236, 0.1264, 0.1294], ["Si", 0.8764, 0.3736, 0.1294], ["Si", 0.6236, 0.6264, 0.1294], ["Si", 0.8764, 0.8736, 0.1294], ["Si", 0.9995, 0.0, 0.0854], ["Si", 0.2448, 0.2607, 0.0876], ["Si", 0.9999, 0.5, 0.0848], ["Si", 0.2568, 0.7435, 0.0844], ["Si", 0.5006, 0.9987, 0.0885], ["Si", 0.7551, 0.2501, 0.0848], ["Si", 0.5003, 0.5005, 0.0864], ["Si", 0.751, 0.7474, 0.0872], ["Ge", 0.1322, 0.3872, 0.0375], ["Si", 0.3755, 0.1326, 0.0516], ["Ge", 0.1178, 0.86, 0.0423], ["Si", 0.394, 0.6278, 0.0389], ["Ge", 0.617, 0.3696, 0.0429], ["Si", 0.8895, 0.1363, 0.0396], ["Ge", 0.6292, 0.8782, 0.0446], ["Si", 0.8679, 0.6199, 0.0425], ["Si", 0.0412, 0.2329, 0.9941], ["Ge", 0.2441, 0.0144, 0.0094], ["Si", 0.9614, 0.7666, 0.0001], ["Ge", 0.261, 0.5299, 0.9869], ["Si", 0.5011, 0.2284, 0.0028], ["Ge", 0.753, 0.0081, 0.999], ["Si", 0.5361, 0.7403, 0.9968], ["Ge", 0.724, 0.5073, 0.9956], ["O", 0.0487, 0.378, 0.5484], ["O", 0.3979, 0.357, 0.5606], ["O", 0.8673, 0.8407, 0.7449], ["O", 0.7768, 0.3363, 0.8684], ["O", 0.0431, 0.3544, 0.6375], ["O", 0.7638, 0.9297, 0.5543], ["Ho", 0.3873, 0.3162, 0.6878], ["O", 0.2343, 0.3268, 0.7363], ["O", 0.5881, 0.751, 0.6895], ["O", 0.4136, 0.6707, 0.8802], ["O", 0.1515, 0.0655, 0.7995], ["Mg", 0.5758, 0.7332, 0.8985], ["O", 0.8002, 0.2664, 0.4721], ["O", 0.4742, 0.7626, 0.5532], ["O", 0.377, 0.0181, 0.5779], ["O", 0.2311, 0.5984, 0.5586], ["O", 0.741, 0.3157, 0.775], ["O", 0.2513, 0.4838, 0.8252], ["Mg", 0.7616, 0.5446, 0.5887], ["Ho", 0.2621, 0.6269, 0.6739], ["O", 0.2694, 0.7793, 0.4891], ["Ho", 0.4268, 0.5533, 0.5407], ["O", 0.6332, 0.6398, 0.9796], ["O", 0.5374, 0.5435, 0.7983], ["O", 0.8024, 0.6017, 0.5314], ["O", 0.8837, 0.6095, 0.8185], ["O", 0.7173, 0.9771, 0.944], ["O", 0.4973, 0.3797, 0.8715], ["O", 0.9976, 0.2957, 0.9521], ["Mg", 0.1012, 0.3672, 0.9102], ["Ho", 0.8246, 0.207, 0.8231], ["O", 0.9107, 0.3387, 0.7091], ["Ho", 0.2087, 0.3648, 0.596], ["O", 0.2845, 0.9712, 0.8782], ["Ho", 0.4746, 0.0394, 0.8371], ["Ho", 0.0939, 0.6116, 0.8311], ["O", 0.4885, 0.1008, 0.9035], ["Ho", 0.5519, 0.9194, 0.7263], ["O", 0.984, 0.7933, 0.5481], ["O", 0.081, 0.5544, 0.7609], ["Ho", 0.9755, 0.7636, 0.6176], ["Ho", 0.0922, 0.2511, 0.6945], ["O", 0.3686, 0.5865, 0.7294], ["O", 0.1547, 0.9059, 0.61], ["Ho", 0.6117, 0.2675, 0.9052], ["O", 0.7472, 0.3562, 0.551], ["Ho", 0.5466, 0.3352, 0.8037], ["O", 0.9113, 0.1448, 0.5484], ["Ho", 0.5823, 0.3331, 0.5936], ["O", 0.9528, 0.5668, 0.5974], ["Mg", 0.2151, 0.0748, 0.6013], ["O", 0.2483, 0.2048, 0.6438], ["Ho", 0.0282, 0.5741, 0.5354], ["O", 0.693, 0.0675, 0.7218], ["Mg", 0.7719, 0.745, 0.6906], ["O", 0.4617, 0.0158, 0.4845], ["Ho", 0.0579, 0.2252, 0.5068], ["O", 0.1513, 0.1323, 0.981], ["O", 0.5035, 0.8089, 0.9514], ["O", 0.1924, 0.2473, 0.8798], ["O", 0.0752, 0.0621, 0.7107], ["O", 0.2423, 0.4748, 0.9329], ["O", 0.3168, 0.4544, 0.6468], ["Ho", 0.0387, 0.7353, 0.7366], ["O", 0.5997, 0.1255, 0.9873], ["Ho", 0.8495, 0.8511, 0.9164], ["O", 0.1217, 0.1428, 0.4365], ["Ho", 0.579, 0.5786, 0.7336], ["Ho", 0.8965, 0.2828, 0.5989], ["O", 0.271, 0.2725, 0.4758], ["O", 0.9646, 0.7105, 0.9525], ["O", 0.3956, 0.2007, 0.802], ["Ho", 0.7775, 0.7832, 0.8129], ["Mg", 0.2531, 0.492, 0.7628], ["O", 0.861, 0.8832, 0.656], ["Ho", 0.1963, 0.2563, 0.8116], ["O", 0.3898, 0.9933, 0.6881], ["O", 0.5194, 0.4825, 0.4823], ["O", 0.1933, 0.1786, 0.5532], ["O", 0.4153, 0.9164, 0.7788], ["Ho", 0.5576, 0.9505, 0.5476], ["O", 0.9935, 0.3084, 0.8052], ["Ho", 0.5604, 0.7305, 0.6216], ["Mg", 0.3618, 0.4925, 0.8771], ["Mg", 0.8116, 0.7724, 0.5267], ["O", 0.3348, 0.9766, 0.9644], ["O", 0.1399, 0.7492, 0.8834], ["O", 0.4322, 0.2772, 0.9615], ["Mg", 0.7626, 0.9883, 0.6169], ["O", 0.5721, 0.5401, 0.5866], ["Mg", 0.7455, 0.1872, 0.5248], ["Ho", 0.1094, 0.9252, 0.844], ["O", 0.6213, 0.7647, 0.7707], ["Ho", 0.8831, 0.0114, 0.7052], ["O", 0.5515, 0.3766, 0.7222], ["O", 0.0219, 0.5139, 0.8893], ["Ho", 0.9102, 0.5032, 0.6646], ["O", 0.2028, 0.8143, 0.7076], ["O", 0.7657, 0.6764, 0.6311], ["O", 0.5826, 0.1602, 0.5493], ["Ho", 0.8958, 0.4488, 0.7685], ["O", 0.5916, 0.9364, 0.6177], ["O", 0.7554, 0.3947, 0.6347], ["Ho", 0.3059, 0.8072, 0.9192], ["O", 0.656, 0.6185, 0.4423], ["O", 0.7871, 0.8103, 0.4696], ["O", 0.6358, 0.1234, 0.4453], ["Ho", 0.3032, 0.1458, 0.9216], ["Ho", 0.2757, 0.8017, 0.5622], ["O", 0.9479, 0.4792, 0.4724], ["O", 0.1208, 0.6235, 0.4529], ["O", 0.9882, 0.0195, 0.4806], ["Ho", 0.7486, 0.4624, 0.4914], ["Ho", 0.3817, 0.1813, 0.5266], ["O", 0.134, 0.7947, 0.7946], ["Mg", 0.1003, 0.628, 0.9271], ["O", 0.2188, 0.6828, 0.9694], ["O", 0.0521, 0.6519, 0.6713], ["O", 0.8827, 0.8888, 0.9891], ["Mg", 0.9346, 0.9698, 0.535], ["O", 0.8024, 0.5826, 0.7194], ["O", 0.3529, 0.7488, 0.6307], ["O", 0.7483, 0.706, 0.888], ["O", 0.8296, 0.1386, 0.6453], ["O", 0.7385, 0.4438, 0.9454], ["Ho", 0.4603, 0.7299, 0.8113], ["Ho", 0.7087, 0.2631, 0.6971], ["Mg", 0.5346, 0.9934, 0.949], ["Mg", 0.4704, 0.0603, 0.6356], ["O", 0.6323, 0.1629, 0.8379], ["O", 0.5729, 0.8511, 0.8503], ["Ho", 0.8266, 0.516, 0.8866], ["Ho", 0.2408, 0.9746, 0.747], ["O", 0.9032, 0.916, 0.8541], ["Mg", 0.2711, 0.8881, 0.658], ["O", 0.5365, 0.2239, 0.6496]]}, "structure_after_r2scan": {"lattice_angstrom": [[10.99, 0.0, 0.0], [0.0, 10.99, 0.0], [0.0, 0.0, 31.86]], "sites_fractional": [["Si", 0.0155, 0.0188, 0.4297], ["Si", 0.2286, 0.2302, 0.4298], ["Si", 0.0092, 0.5268, 0.4311], ["Si", 0.2213, 0.7245, 0.4442], ["Si", 0.5138, 0.027, 0.4377], ["Si", 0.7384, 0.2123, 0.4285], ["Si", 0.5294, 0.5251, 0.4353], ["Si", 0.7381, 0.7355, 0.4311], ["Ge", 0.1194, 0.3785, 0.3905], ["Si", 0.3783, 0.1276, 0.3905], ["Ge", 0.1273, 0.8653, 0.3942], ["Si", 0.3734, 0.6304, 0.3969], ["Ge", 0.625, 0.3713, 0.3916], ["Si", 0.8759, 0.1164, 0.3847], ["Ge", 0.6113, 0.8727, 0.3935], ["Si", 0.8783, 0.6355, 0.3868], ["Si", 0.9985, 0.2509, 0.3447], ["Ge", 0.2521, 0.9971, 0.3471], ["Si", 0.0033, 0.7542, 0.3446], ["Ge", 0.2543, 0.5035, 0.3474], ["Si", 0.4987, 0.2499, 0.3457], ["Ge", 0.7428, 0.992, 0.345], ["Si", 0.4927, 0.7481, 0.3473], ["Ge", 0.753, 0.5003, 0.3456], ["Si", 0.1236, 0.1264, 0.3018], ["Si", 0.3764, 0.3736, 0.3018], ["Si", 0.1236, 0.6264, 0.3018], ["Si", 0.3764, 0.8736, 0.3018], ["Si", 0.6236, 0.1264, 0.3018], ["Si", 0.8764, 0.3736, 0.3018], ["Si", 0.6236, 0.6264, 0.3018], ["Si", 0.8764, 0.8736, 0.3018], ["Si", 0.9986, 0.0014, 0.2597], ["Si", 0.2514, 0.2486, 0.2597], ["Si", 0.9986, 0.5014, 0.2597], ["Si", 0.2514, 0.7486, 0.2597], ["Si", 0.4986, 0.0014, 0.2597], ["Si", 0.7514, 0.2486, 0.2597], ["Si", 0.4986, 0.5014, 0.2597], ["Si", 0.7514, 0.7486, 0.2597], ["Ge", 0.1236, 0.3736, 0.2165], ["Si", 0.3764, 0.1264, 0.2165], ["Ge", 0.1236, 0.8736, 0.2165], ["Si", 0.3764, 0.6264, 0.2165], ["Ge", 0.6236, 0.3736, 0.2165], ["Si", 0.8764, 0.1264, 0.2165], ["Ge", 0.6236, 0.8736, 0.2165], ["Si", 0.8764, 0.6264, 0.2165], ["Si", 0.9986, 0.2486, 0.1725], ["Ge", 0.2514, 0.0014, 0.1725], ["Si", 0.9986, 0.7486, 0.1725], ["Ge", 0.2514, 0.5014, 0.1725], ["Si", 0.4986, 0.2486, 0.1725], ["Ge", 0.7514, 0.0014, 0.1725], ["Si", 0.4986, 0.7486, 0.1725], ["Ge", 0.7514, 0.5014, 0.1725], ["Si", 0.1236, 0.1264, 0.1294], ["Si", 0.3764, 0.3736, 0.1294], ["Si", 0.1236, 0.6264, 0.1294], ["Si", 0.3764, 0.8736, 0.1294], ["Si", 0.6236, 0.1264, 0.1294], ["Si", 0.8764, 0.3736, 0.1294], ["Si", 0.6236, 0.6264, 0.1294], ["Si", 0.8764, 0.8736, 0.1294], ["Si", 0.9975, 0.9991, 0.0855], ["Si", 0.2461, 0.2598, 0.0874], ["Si", 0.0004, 0.4998, 0.0851], ["Si", 0.2545, 0.7426, 0.0845], ["Si", 0.4998, 0.9998, 0.0886], ["Si", 0.7533, 0.2499, 0.0841], ["Si", 0.5008, 0.4982, 0.0859], ["Si", 0.7493, 0.7497, 0.0872], ["Ge", 0.1282, 0.382, 0.0375], ["Si", 0.376, 0.1315, 0.0507], ["Ge", 0.116, 0.8592, 0.0424], ["Si", 0.3888, 0.6239, 0.0391], ["Ge", 0.6163, 0.3684, 0.0405], ["Si", 0.8845, 0.1315, 0.0391], ["Ge", 0.623, 0.8775, 0.0437], ["Si", 0.8704, 0.6239, 0.0439], ["Si", 0.038, 0.2249, 0.9953], ["Ge", 0.244, 0.0094, 0.0106], ["Si", 0.9614, 0.7672, 0.9995], ["Ge", 0.2541, 0.5232, 0.987], ["Si", 0.4975, 0.2249, 0.0001], ["Ge", 0.751, 0.0001, 0.9975], ["Si", 0.5303, 0.734, 0.9976], ["Ge", 0.7317, 0.514, 0.9981], ["O", 0.0247, 0.3493, 0.5487], ["O", 0.3791, 0.3285, 0.5607], ["O", 0.8516, 0.8156, 0.7448], ["O", 0.7774, 0.2971, 0.8821], ["O", 0.0187, 0.3191, 0.6383], ["O", 0.7382, 0.8998, 0.5551], ["Ho", 0.3735, 0.3173, 0.6898], ["O", 0.2223, 0.3012, 0.7365], ["O", 0.5715, 0.7235, 0.6918], ["O", 0.4062, 0.6541, 0.881], ["O", 0.1459, 0.0435, 0.8001], ["Mg", 0.5669, 0.7187, 0.8989], ["O", 0.8034, 0.2535, 0.4727], ["O", 0.4575, 0.7367, 0.555], ["O", 0.3584, 0.9936, 0.5781], ["O", 0.2117, 0.5801, 0.5561], ["O", 0.7263, 0.3539, 0.7949], ["O", 0.2329, 0.4573, 0.8287], ["Mg", 0.7402, 0.5154, 0.59], ["Ho", 0.2364, 0.5928, 0.6702], ["O", 0.2561, 0.7738, 0.4899], ["Ho", 0.4076, 0.5261, 0.5427], ["O", 0.6341, 0.6402, 0.9811], ["O", 0.4536, 0.5239, 0.7914], ["O", 0.785, 0.5727, 0.534], ["O", 0.883, 0.5952, 0.8151], ["O", 0.7084, 0.9612, 0.9432], ["O", 0.4975, 0.3746, 0.8721], ["O", 0.9954, 0.2831, 0.9526], ["Mg", 0.0927, 0.3546, 0.9094], ["Ho", 0.807, 0.2039, 0.8276], ["O", 0.8891, 0.3072, 0.7113], ["Ho", 0.1841, 0.3239, 0.5961], ["O", 0.2687, 0.9561, 0.8793], ["Ho", 0.4577, 0.0259, 0.8374], ["Ho", 0.0871, 0.5916, 0.8306], ["O", 0.4727, 0.0831, 0.9028], ["Ho", 0.5364, 0.8933, 0.7268], ["O", 0.9606, 0.765, 0.5492], ["O", 0.0831, 0.5344, 0.7609], ["Ho", 0.9534, 0.7345, 0.6178], ["Ho", 0.0811, 0.2211, 0.6954], ["O", 0.3635, 0.5198, 0.7144], ["O", 0.141, 0.8716, 0.6113], ["Ho", 0.5945, 0.242, 0.9048], ["O", 0.7252, 0.3317, 0.5503], ["Ho", 0.5234, 0.324, 0.8055], ["O", 0.8865, 0.115, 0.5465], ["Ho", 0.5609, 0.3068, 0.5925], ["O", 0.9358, 0.5375, 0.5991], ["Mg", 0.1942, 0.0419, 0.6016], ["O", 0.2247, 0.1739, 0.6442], ["Ho", 0.0099, 0.5487, 0.5372], ["O", 0.6759, 0.043, 0.7212], ["Mg", 0.7556, 0.7159, 0.6904], ["O", 0.4576, 0.0027, 0.4843], ["Ho", 0.0361, 0.1961, 0.5073], ["O", 0.1485, 0.1241, 0.9822], ["O", 0.4928, 0.7956, 0.9516], ["O", 0.1794, 0.2291, 0.8797], ["O", 0.0567, 0.0329, 0.712], ["O", 0.2325, 0.4641, 0.9334], ["O", 0.2864, 0.4246, 0.6414], ["Ho", 0.0265, 0.7079, 0.737], ["O", 0.5979, 0.1272, 0.9819], ["Ho", 0.835, 0.8298, 0.9158], ["O", 0.1113, 0.1356, 0.4375], ["Ho", 0.5619, 0.5516, 0.7342], ["Ho", 0.8747, 0.253, 0.5973], ["O", 0.2619, 0.2568, 0.4784], ["O", 0.9653, 0.711, 0.9519], ["O", 0.3792, 0.1884, 0.8064], ["Ho", 0.7733, 0.7599, 0.8119], ["Mg", 0.2673, 0.474, 0.7663], ["O", 0.843, 0.8571, 0.6563], ["Ho", 0.1806, 0.2356, 0.8118], ["O", 0.3763, 0.9603, 0.6895], ["O", 0.5122, 0.4769, 0.484], ["O", 0.1717, 0.1475, 0.5532], ["O", 0.4019, 0.8966, 0.7794], ["Ho", 0.5361, 0.9261, 0.5493], ["O", 0.9784, 0.2874, 0.8052], ["Ho", 0.541, 0.7055, 0.6228], ["Mg", 0.3523, 0.4769, 0.8786], ["Mg", 0.7866, 0.7415, 0.5299], ["O", 0.3274, 0.9644, 0.9647], ["O", 0.1403, 0.7285, 0.8808], ["O", 0.4224, 0.2668, 0.9588], ["Mg", 0.7426, 0.9587, 0.6165], ["O", 0.5492, 0.5128, 0.5894], ["Mg", 0.7225, 0.1662, 0.5223], ["Ho", 0.0987, 0.9045, 0.8443], ["O", 0.606, 0.7284, 0.775], ["Ho", 0.8652, 0.9846, 0.7051], ["O", 0.5502, 0.3459, 0.7252], ["O", 0.0097, 0.5004, 0.8879], ["Ho", 0.893, 0.4703, 0.6647], ["O", 0.1933, 0.777, 0.7086], ["O", 0.7463, 0.6526, 0.6304], ["O", 0.5638, 0.1355, 0.5511], ["Ho", 0.8893, 0.4308, 0.768], ["O", 0.5695, 0.9116, 0.6194], ["O", 0.7379, 0.365, 0.6342], ["Ho", 0.2993, 0.7926, 0.9189], ["O", 0.654, 0.6114, 0.4444], ["O", 0.7868, 0.7972, 0.4732], ["O", 0.6336, 0.1177, 0.4479], ["Ho", 0.2891, 0.1285, 0.9218], ["Ho", 0.2589, 0.7754, 0.5619], ["O", 0.9347, 0.4791, 0.4722], ["O", 0.1168, 0.6156, 0.4513], ["O", 0.9775, 0.0026, 0.4783], ["Ho", 0.7371, 0.443, 0.4912], ["Ho", 0.3626, 0.154, 0.5276], ["O", 0.1268, 0.781, 0.7928], ["Mg", 0.0911, 0.6144, 0.926], ["O", 0.2113, 0.6743, 0.9686], ["O", 0.0279, 0.6248, 0.6723], ["O", 0.8806, 0.887, 0.9873], ["Mg", 0.9039, 0.9383, 0.5284], ["O", 0.7867, 0.5536, 0.7186], ["O", 0.3369, 0.7144, 0.6308], ["O", 0.7368, 0.686, 0.8841], ["O", 0.8059, 0.1118, 0.6436], ["O", 0.764, 0.465, 0.9479], ["Ho", 0.4429, 0.7221, 0.814], ["Ho", 0.6892, 0.2328, 0.6905], ["Mg", 0.5261, 0.9807, 0.9493], ["Mg", 0.4489, 0.0398, 0.6376], ["O", 0.6141, 0.154, 0.8376], ["O", 0.5524, 0.8425, 0.8529], ["Ho", 0.8152, 0.491, 0.8839], ["Ho", 0.2226, 0.9413, 0.7483], ["O", 0.896, 0.8885, 0.8545], ["Mg", 0.2599, 0.854, 0.6589], ["O", 0.5152, 0.2064, 0.6502]]}, "definitions": "The barrier for holes is the channel's valence edge less the insulator's, and that for electrons is the insulator's conduction edge less the channel's. By our own rule, the glass's valence edge passes over one filled level for every 20 anions, which in oxides usually puts it 0.2 to 0.7 eV under the highest, and with nitrogen can put it further. Its conduction edge passes over up to as many empty levels that are spread over fewer than ten atoms.", "run_times": ["r²SCAN and HSE06 on the channel's crystal in our DFT code (8 atoms): 120 s on 16 vCPUs (Intel Xeon).", "melt, quench and vibrations of the glass with PET-MAD, 6 runs (101 atoms): 1,040 to 2,885 s each on 4 vCPUs (AMD EPYC, Intel Xeon).", "r²SCAN relaxation of the glass in our DFT code, 6 runs (101 atoms): 132 to 506 s each on 16 vCPUs (AMD EPYC, Intel Xeon).", "levels of the glass in our DFT code, once with HSE06 and twice with dielectric-dependent PBE0, 6 runs (101 atoms): 210 to 585 s each on 16 vCPUs (AMD EPYC, Intel Xeon).", "melt and quench of the insulator on the channel with PET-MAD, 10 runs (224 atoms): 573 to 1,198 s each on 16 vCPUs (AMD EPYC, Intel Xeon).", "r²SCAN relaxation of the stack in our DFT code, 10 runs (224 atoms): 198 to 534 s each on 16 vCPUs (AMD EPYC, Intel Xeon)."]}